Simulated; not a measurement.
{"formula": "Y2In", "space_group": "P6_3/mmc", "property": "phonon-limited electrical resistivity", "method": {"name": "An attempt at harmonic phonons and their coupling to the electrons by linear response in r²SCAN, without spin–orbit coupling, and then at the Boltzmann equation, whose result our own script scales to the converged plasma energy", "program": "dft", "known_error": "In our tests it gave 0.35 to 1.6 times the measured resistivities of 37 compounds, and typically 0.85 times."}, "notes": ["The DFT code relaxed the crystal again in r²SCAN, where its volume is the same. Linear response gave its harmonic phonons and their coupling to the electrons, on a mesh that stands for a supercell 14 Å wide. The electrons' smearing of 0.4 eV, with which the phonons were calculated, can hide a weak charge-density wave. For the sums over the Fermi surface, the phonons and their coupling were interpolated onto a much denser mesh.", "The remaining notes are on the crystal's structure and ground state.", "r²SCAN can give a metal moments that are too large, or that the real one lacks, and can choose the wrong order."], "caution": "Some of these results are doubtful; see the notes after them.", "structure": {"cell": {"a": 5.399, "c": 6.756}, "sites": [["Y", "2a", 0, 0, 0], ["Y", "2c", "1/3", "2/3", 0.25], ["In", "2d", "1/3", "2/3", 0.75]], "relaxed_in": "r²SCAN", "starting_structure": "a measured one from the Crystallography Open Database"}, "values": {"resistivity_300K_microohm_cm": null}, "ground_state": {"method": "r²SCAN", "program": "dft", "energy_above_hull_meV_per_atom": 0, "magnetic_order": "antiferromagnetic", "kind_of_order_is_decided_in_this_method": false}, "notes_on_the_results": {"notes": ["No value is given. The ground state has moments, which a run in PBEsol didn't keep, and this calculation is of the crystal without them.", "The run for the linear response has 2.6 times as many states at the Fermi level as the ground state's, so its coupling could be that of another state. Relaxed again, its volume is the same. The run's numbers follow all the same. They may be far off.", "By the Boltzmann equation, phonons give a perfect crystal 148 μΩ cm at 300 K, as the inverse of its mean conductivity. It is 247 in the plane of a and b, and 82.5 along c.", "Carriers, in r²SCAN: a plasma energy of 2.93 eV, 1.52 states per eV per atom at the Fermi level, and a root mean square speed of 0.25 × 10⁶ m/s. The plasma energy is a root mean square over directions. It is 2.32 in the plane of a and b, and 3.86 along c. The density of states is averaged over much less than 0.1 eV, and a mean over that range differs from it.", "Scattering: λ = 1.01, and λ_tr = 1.21 with each collision counted by how much it turns the current. Half of λ_tr comes from phonons under 6.7 meV. The lifetime, by Drude's formula, is 3.85 fs.", "In μΩ cm, the resistivity is 1207 λ_tr over the square of the plasma energy in eV, times 0.99 for how fully 300 K excites the phonons, and times 0.88 for the rest: the current favours the states that scatter least, and the bands change within kT of the Fermi level. With only the temperature and the phonons' excitation changed, as in Ziman's formula, it rises by 0.341% per K at 300 K, and falls to 33 μΩ cm at 77 K, where that formula errs high. Half of the resistivity at 77 K comes from phonons under 6.1 meV.", "The mean free path, weighted by the current, is 1.41 nm. That is so short that a real crystal's resistivity would begin to saturate, below this value. A square wire 8 nm wide along c, the best of three directions at right angles, would have 90.7 μΩ cm, if its walls scatter every electron diffusely. Wires in other directions may differ: in our two tests on cubic metals, they gave up to 7% more in NiAl, and about twice as much in ReO₃.", "By Drude's formula, the resistivity is scaled from the plasma energy on the Fermi surface's mesh to the converged one. The mean free path isn't scaled, and its change with the mesh isn't given. With an eighth of the points on the mesh for the Fermi surface, the resistivity comes out 8% lower, and changes by up to 9% along single directions, and the wire's differs by 23%. That is usually mostly the coarser mesh's own error, and no error bar. The full mesh's density of states is within 3% of the converged one. The phonons' own mesh wasn't refined. At q = (0.5, 0, 0) and q = (0.5, 0, 0.5) in the reciprocal axes of the cell that is given, where a distortion would double the primitive cell, the phonons are merely interpolated, so an instability there could be missed. Correcting the interpolated phonons on a finer mesh of k-points moves λ by 16%, so it is rougher than usual.", "The Fermi level lies on a narrow peak, where the density of states is 28% above its mean over about 0.2 eV either way. The smeared phonons don't feel that peak, and scattering would wash it out, so λ may be too high. Spin fluctuations are left out, and if they are strong here they would add to the resistivity.", "The remaining notes are on the crystal's structure and ground state.", "The magnetic order is undecided, since the lowest states are too close to rank with confidence.", "In its magnetic order, a distortion strains the crystal by up to 0.3% and shifts atoms by up to 0.09 Å, which is averaged out in the structure that is given."]}, "run_times": {"this_property": ["r²SCAN single point, 2 runs (6 atoms): 4 s (100 k-points) and 9 s (648 k-points) on 4 vCPUs (AMD EPYC).", "r²SCAN relaxation (6 atoms, 294 k-points, 4 steps): 10 s on 4 vCPUs (AMD EPYC).", "r²SCAN DFPT electron–phonon coupling with its ground state, Boltzmann resistivity and Eliashberg equations (6 atoms, 144 k-points, 18-point q-mesh, 3,888-point fine k- and q-mesh): 35 min on 16 vCPUs (AMD EPYC).", "Together these used 9.2 vCPU-hours."]}}